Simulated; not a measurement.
{"series": "dissociative adsorption, as the crystal changes (reaction: CBr₄(g) → CBr₃* + Br*; face: (10-10); cover of the other sites: none; site: two bonded surface atoms)", "what_changes": "the crystal", "about": "These values are gathered from the members' own records, and the series may have further members that aren't given here. A pair of members is compared in the methods that have both. The methods disagree on it if two put it in opposite orders, each by more than any stated margin, and it's otherwise too close to tell if one is within that margin. Signs are counted likewise. A percentage is null where the mean size is within the margin. Agreement between methods doesn't show that they're right.", "quantities": [{"quantity": "the adsorption energy, in eV", "methods_and_checks": ["Plane-wave PAW DFT on slabs in the DFT code, with no zero-point terms. A learned potential proposed the structures, r²SCAN+rVV10 converged them, and any other method is a single point on those. This sort of step missed our check against measurements. Against 3 measured activation energies of hydrides' and HCl's sticking on Si(001) and Ge(001), with zero-point terms added and the lowest of our mechanisms for each, r²SCAN+rVV10 was off by 0.33 eV on average (98% of their mean size), and too low in each. On the same structures the error was 0.26 eV (77%) in HSE06-D3(BJ), 0.21 eV (62%) in rev-vdW-DF2, 0.19 eV (57%) in RPBE. An apparent activation energy of sticking is only a rough measure of the saddle's energy from the gas. RPBE has no dispersion term, so can put a state that dispersion binds, as it does a large adsorbed molecule, far too high. The methods' agreement is therefore also counted without it."], "members": [{"member": "GaN, at two bonded surface atoms (bare Ga and bare N)", "note": "Its own record lists a doubt.", "r²SCAN+rVV10": -1.11, "HSE06-D3(BJ)": -1.24, "rev-vdW-DF2": -0.97, "RPBE": -0.04, "ωB97M-V": -0.99}, {"member": "InN, at two bonded surface atoms (bare In and bare N)", "note": "Its own record lists a doubt.", "r²SCAN+rVV10": -1.29, "HSE06-D3(BJ)": -1.35, "rev-vdW-DF2": -1.09, "RPBE": -0.15}], "agreement": {"margin": 0.03, "all methods but RPBE": {"on_each_member's_sign": {"agree": 2, "disagree": 0}, "on_each_pair's_order": {"agree": 1, "disagree": 0}}, "all methods": {"on_each_member's_sign": {"agree": 2, "disagree": 0}, "on_each_pair's_order": {"agree": 1, "disagree": 0}}, "HSE06-D3(BJ) against r²SCAN+rVV10": {"on_each_member's_sign": {"agree": 2, "disagree": 0}, "on_each_pair's_order": {"agree": 1, "disagree": 0}, "mean_difference": -0.095, "mean_absolute_difference_as_percent_of_the_mean_size": 7.9, "mean_absolute_difference_in_changes_between_members_as_percent_of_their_mean_size": 38.9}, "rev-vdW-DF2 against r²SCAN+rVV10": {"on_each_member's_sign": {"agree": 2, "disagree": 0}, "on_each_pair's_order": {"agree": 1, "disagree": 0}, "mean_difference": 0.17, "mean_absolute_difference_as_percent_of_the_mean_size": 14.2, "mean_absolute_difference_in_changes_between_members_as_percent_of_their_mean_size": 33.3}, "RPBE against r²SCAN+rVV10": {"on_each_member's_sign": {"agree": 2, "disagree": 0}, "on_each_pair's_order": {"agree": 1, "disagree": 0}, "mean_difference": 1.1, "mean_absolute_difference_as_percent_of_the_mean_size": 92.1, "mean_absolute_difference_in_changes_between_members_as_percent_of_their_mean_size": 38.9}}}]}